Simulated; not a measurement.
{"formula": "CaPbSe2", "space_group": "P4/mmm", "property": "band gap", "method": {"name": "HSE06, without phonons or spin–orbit coupling, but for the values that name the coupling", "program": "dft", "known_error": "In our tests on 56 compounds of Tl, Pb or Bi, HSE06 without spin–orbit coupling missed the measured gap by 0.5 eV on average, and was usually too wide."}, "notes": ["The change that spin–orbit coupling makes to the gap is from HSE06 made self-consistent with it.", "The gap with the coupling is the one to compare with measurement.", "In our tests on 16 gaps under 4 eV, HSE06 with the coupling was 0.2 eV narrower than measured on average, and it can be 1 eV narrower in an ionic crystal.", "The remaining notes are on the crystal's structure and ground state.", "The ground state's two gaps alone don't show whether spin–orbit coupling has inverted the bands."], "caution": "Some of these results are doubtful; see the notes after them.", "structure": {"cell": {"a": 4.275, "c": 6.04}, "sites": [["Ca", "1a", 0, 0, 0], ["Pb", "1d", 0.5, 0.5, 0.5], ["Se", "1b", 0, 0, 0.5], ["Se", "1c", 0.5, 0.5, 0]], "relaxed_in": "r²SCAN+rVV10", "starting_structure": "a calculated one from the Materials Project"}, "values": {"band_gap_eV": 1.02, "gap_type": "direct", "valence_top_at": "R", "conduction_bottom_at": "R", "least_direct_gap_eV": 1.02, "band_gap_with_spin_orbit_eV": 0.23, "least_direct_gap_with_spin_orbit_eV": 0.23}, "ground_state": {"method": "r²SCAN+rVV10", "program": "dft", "energy_above_hull_meV_per_atom": 16, "band_gap_eV": 0.9, "band_gap_with_spin_orbit_eV": 0.15, "magnetic_order": "none"}, "notes_on_the_results": {"notes": ["In so narrow a gap the coupling may have inverted the bands, which this calculation doesn't check."]}, "run_times": {"this_property": ["HSE06 single point with band energies (4 atoms, 245 k-points, bands at 5 k-points): 15 s on 16 vCPUs (AMD EPYC).", "HSE06+SOC single point with band energies, 3 runs (4 atoms, 245 k-points): from 1.7 min to 2.7 min (both of those: bands at 7 k-points) on 16 vCPUs (AMD EPYC), summing to 6.6 min.", "Together these used 1.8 vCPU-hours."]}}